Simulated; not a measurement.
{"formula": "RuBrCl5", "space_group": "C2/c", "property": "one free layer's structure and bands, and the energy to peel it off the crystal", "method": {"name": "r²SCAN+rVV10, with HSE06 for the gap that is marked so", "program": "dft", "known_error": "Layers with moments or a Hubbard U are all but untested against measurement, and in our tests of r²SCAN+rVV10 on others its exfoliation energies lay within the wide scatter of measurements for three crystals and 35% under the one measurement for a fourth, the gaps of 11 monolayers were on average a fifth narrower than tunnelling spectra give on a substrate (which itself narrows them), and the ionisation energies of three dichalcogenides were within 0.15 eV of the usual values on a substrate, so that with the narrow gaps their affinities came out 0.4 to 0.6 eV too large, while wide-gap BN's ionisation energy was 1.5 eV too small. Those tests were all without HSE06."}, "notes": ["X lies along the layer's a, and Y along its b.", "The layer's values leave out spin–orbit coupling.", "The free layer keeps the order of spins that it has within the crystal, and no other was tried.", "The shortest contact between the crystal's layers is Cl–Cl.", "The layer was relaxed with about 14 Å of vacuum between its images, keeping its symmetry, and wasn't tested for distortions or unstable vibrations. Its cell is converged to about 0.3% by its stress, with any steps made between relaxations in fixed cells.", "The space group and the ground state are the bulk crystal's, as are the sizes of the errors in the later notes, though their warnings about the method hold for the layer too.", "The remaining notes are on the crystal's structure and ground state.", "Without a U, the gap in r²SCAN+rVV10 of a compound with moments on an open d shell can be several times too narrow.", "r²SCAN+rVV10 can choose the wrong magnetic order, or give one to a crystal that really has none."], "caution": "Some of these results are doubtful; see the notes after them.", "values": {"exfoliation_energy_meV_per_Å2": 13.5, "exfoliation_energy_meV_per_atom": 65, "layer_band_gap_eV": 0.88, "layer_gap_is_direct": null, "layer_least_direct_gap_eV": 0.9, "layer_least_direct_gap_at": "Y", "layer_band_gap_hse06_eV": 1.99, "layer_ionisation_energy_eV": 7.17, "layer_electron_affinity_eV": 6.29, "layer_magnetic_order": "antiferromagnetic", "layer_thickness_between_outermost_nuclei_Å": 4.07, "layer_strain_when_freed_percent": {"least": -0.2, "greatest": 0.5}, "layer_spacing_in_the_crystal_Å": 5.3, "shortest_contact_between_layers_Å": 3.27}, "structure": {"free_layer": {"layer_group_in_its_standard_setting": "p2/b11", "cell": {"a": 7.866, "b": 8.524, "gamma": 90.0}, "columns": ["element", "x", "y", "height_Å", "moment_within_its_sphere_μB"], "atoms": [["Ru", 0.0, 0.0, 0.0, 1.2], ["Ru", 0.0, 0.5, 0.0, -1.2], ["Br", 0.5, 0.0, 0.0, 0.01], ["Br", 0.5, 0.5, 0.0, -0.01], ["Cl", 0.1116, 0.046, -2.034, 0.19], ["Cl", 0.8884, 0.546, -2.034, -0.19], ["Cl", 0.2471, 0.4049, -1.075, 0.0], ["Cl", 0.7529, 0.9049, -1.075, 0.0], ["Cl", 0.1355, 0.75, 0.0, 0.0], ["Cl", 0.8645, 0.25, 0.0, 0.0], ["Cl", 0.2471, 0.0951, 1.075, 0.0], ["Cl", 0.7529, 0.5951, 1.075, 0.0], ["Cl", 0.1116, 0.454, 2.034, -0.19], ["Cl", 0.8884, 0.954, 2.034, 0.19]], "relaxed_in": "r²SCAN+rVV10"}, "bulk_crystal": {"cell": {"a": 11.275, "b": 7.883, "c": 8.486, "beta": 109.84}, "sites": [["Ru", "4a", 0, 0, 0], ["Br", "4b", 0, 0.5, 0], ["Cl", "4e", 0, 0.1375, 0.25], ["Cl", "8f", 0.0961, 0.2469, 0.9446], ["Cl", "8f", 0.1949, 0.105, 0.6329]], "relaxed_in": "r²SCAN+rVV10", "starting_structure": "a calculated one from the Alexandria database"}}, "ground_state": {"method": "r²SCAN+rVV10", "program": "dft", "energy_above_hull_meV_per_atom": 17, "magnetic_order": "antiferromagnetic"}, "notes_on_the_results": {"notes": ["The layer's gap comes out indirect, with its valence top at Y and its conduction bottom at X, but by under 0.1 eV, too little for the method to settle.", "In HSE06, by the DFT code, at the same positions and without spin–orbit coupling, the layer's gap is 1.99 eV. The crystal's gap in HSE06 is 1.91 eV.", "The remaining notes are on the crystal's structure and ground state.", "The ground state leaves out spin–orbit coupling, which is strong on Ru, and can change or remove the moments, and with them the order and any gap."]}, "run_times": {"this_property": ["r²SCAN+rVV10 single point, 16 runs (spin-polarised): from 22 s (14 atoms, 16 k-points, cell with vacuum) to 2.1 min (28 atoms, 4×4×4 k-mesh) on 16 vCPUs (Intel Xeon), summing to 19 min.", "r²SCAN+rVV10 relaxation in a fixed cell, 5 runs (14 atoms, 16 k-points, spin-polarised, cell with vacuum): from 13 s (4 steps) to 50 s (5 steps) on 16 vCPUs, summing to 2.9 min.", "r²SCAN+rVV10 single point with band energies, 2 runs (14 atoms, 16 k-points, spin-polarised, cell with vacuum): 83 s (bands at 81 k-points) and 2.8 min (bands at 90 k-points) on 16 vCPUs (Intel Xeon).", "HSE06 single point with band energies, 2 runs (spin-polarised): 57 s (14 atoms, 4 k-points, bands at 3 k-points, cell with vacuum) and 71 s (28 atoms, 12 k-points, bands at 2 k-points) on 32 vCPUs (Intel Xeon).", "Together these used 8.1 vCPU-hours."]}}